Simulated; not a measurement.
{"material": "amorphous Al₁O₀.₆N₀.₆ on InP", "family": "amorphous insulators on silicon, germanium and other cubic channels", "design": {"channel": "InP", "host": "Al", "guest": "Al", "share": 0.5, "nitrogen": 0.5}, "what": "one periodic stack of amorphous Al₁O₀.₆N₀.₆ and InP(001), with two interfaces", "formula": "Al87In48N57O57P40", "method": "A stack is periodic, with two abrupt interfaces on InP(001), and has no native oxide, interlayer, hydrogen or fixed charge. Both of the channel's faces end in In. The insulator has just enough extra anions to take the electrons of the faces' cut bonds. The insulator was melted and quenched between the faces by the learned potential PET-MAD, with every mass set to 25 u, under restraints that keep the channel whole, its back bonds free of anions, the anions apart and the film unpolarised. Then r²SCAN relaxed it for up to about eight steps at one k-point, with the channel's inner planes held, and lined up the two sides by the potentials at their atoms. The insulator's edges are medians over 6 cells of the glass alone, which PET-MAD quenched and r²SCAN relaxed. They are from PBE0 with 1/ε∞ of exact exchange, in one snapshot of PET-MAD's zero-point and 300 K vibrations. The channel's edges are HSE06's at r²SCAN's lattice, with the valence edge raised as spin–orbit coupling raises r²SCAN's. The code is our DFT code, but for the channel's lattice and spin–orbit shift and the glass's ε∞, which are VASP's.", "check_against_measurements": {"summary": "This method failed its check, against internal photoemission from one group on 12 channels and photoemission from seven groups on silicon. Between channels, a change in the insulator's conduction edge over the channel's valence edge was 0.68 eV off (root mean square), where 0.5 was allowed and predicting no change gives 0.70. A change of insulator was 0.69 eV off for electrons, against 0.64, and 0.87 for holes, against 0.92. Without silica, both were about twice as far off as predicting no change. Against internal photoemission, the conduction edges of insulators other than silica lay 0.5 eV too low on silicon, on average, and 0.5 eV too high on germanium. Barriers for holes were 0.7 eV too high on average, and Al₂O₃'s and HfO₂'s on silicon 0.9 to 2.3 eV too high. Nine of the alloy channels weren't compared, SiGe among them. The channel's gap, which the barrier for electrons subtracts, is unchecked, as are the density, the permittivity and the bonds.", "properties": {}}, "caveats": ["The potential feels no long-range field, and it sets where the ions near the interface end up, and so the interface's dipole. Melting eight pairs again in r²SCAN moved their mean barriers by up to 0.7 eV, and the standard errors leave that out.", "A stack has a gap if r²SCAN gives it over 0.3 eV at its one k-point. The others are averaged in, and the mean is unsound if they are the majority.", "By our own rule, a cell is partly crystallised if its cations' strongest Bragg peak is over half a perfect crystal's. Glassy ones have 0.15 to 0.4 of it, and some lie between.", "The hybrid's gaps of these glasses can miss those of real films by about 2 eV either way. Silica's is 9.9 eV against a measured 8.9 (Afanas'ev and Stesmans, 2000)."], "against_photoemission": "This very pair wasn't compared. In the check's Al₂O₃ on InP, the insulator's conduction edge over the channel's valence edge is within 0.1 eV of one group's measured value, and the barrier for holes is 1.08 eV above what follows from that group's gap of the insulator. Nitrogen moves the valence edge, and this design may miss by another amount.", "this_stack": {"electron_barrier_ev": 1.757, "hole_barrier_ev": 1.609, "r2scan_gap_at_one_k_point_ev": 1.031}, "mean_of_all_stacks": {"electron_barrier_ev": 2.004, "hole_barrier_ev": 1.364, "percent_with_a_gap": 80.0}, "partly_crystallised": false, "strongest_bragg_peak_of_the_cations": 0.149, "mean_atom_of_the_channel_faces": {"bonds_to_insulator_anions": 2.062, "bonds_to_insulator_cations": 0.625, "bonds_along_the_face": 0.0, "share_with_under_four_bonds": 0.125}, "largest_force_left_ev_angstrom": 0.137, "quench_ps": 14.1, "structure_from_learned_potential": {"lattice_angstrom": [[11.81, 0.0, 0.0], [0.0, 11.81, 0.0], [0.0, 0.0, 33.545]], "sites_fractional": [["In", 0.98, 0.9563, 0.4346], ["In", 0.2636, 0.2762, 0.463], ["In", 0.0299, 0.5313, 0.4353], ["In", 0.2687, 0.7601, 0.4561], ["In", 0.5132, 0.0383, 0.4254], ["In", 0.764, 0.2402, 0.4383], ["In", 0.4776, 0.5439, 0.4606], ["In", 0.7885, 0.8108, 0.4373], ["P", 0.1355, 0.3715, 0.4014], ["P", 0.3554, 0.1511, 0.3984], ["P", 0.1433, 0.8646, 0.3979], ["P", 0.3796, 0.6365, 0.3996], ["P", 0.6243, 0.3855, 0.4052], ["P", 0.8821, 0.116, 0.3924], ["P", 0.6251, 0.881, 0.3926], ["P", 0.8733, 0.6357, 0.397], ["In", 0.0059, 0.2542, 0.3543], ["In", 0.2491, 0.0039, 0.354], ["In", 0.0063, 0.7525, 0.3526], ["In", 0.2562, 0.5024, 0.3558], ["In", 0.5051, 0.2645, 0.3559], ["In", 0.7524, 0.0028, 0.3494], ["In", 0.4997, 0.7484, 0.3523], ["In", 0.7466, 0.4986, 0.3558], ["P", 0.125, 0.125, 0.3081], ["P", 0.375, 0.375, 0.3081], ["P", 0.125, 0.625, 0.3081], ["P", 0.375, 0.875, 0.3081], ["P", 0.625, 0.125, 0.3081], ["P", 0.875, 0.375, 0.3081], ["P", 0.625, 0.625, 0.3081], ["P", 0.875, 0.875, 0.3081], ["In", 0.0, 0.0, 0.264], ["In", 0.25, 0.25, 0.264], ["In", 0.0, 0.5, 0.264], ["In", 0.25, 0.75, 0.264], ["In", 0.5, 0.0, 0.264], ["In", 0.75, 0.25, 0.264], ["In", 0.5, 0.5, 0.264], ["In", 0.75, 0.75, 0.264], ["P", 0.125, 0.375, 0.22], ["P", 0.375, 0.125, 0.22], ["P", 0.125, 0.875, 0.22], ["P", 0.375, 0.625, 0.22], ["P", 0.625, 0.375, 0.22], ["P", 0.875, 0.125, 0.22], ["P", 0.625, 0.875, 0.22], ["P", 0.875, 0.625, 0.22], ["In", 0.0, 0.25, 0.176], ["In", 0.25, 0.0, 0.176], ["In", 0.0, 0.75, 0.176], ["In", 0.25, 0.5, 0.176], ["In", 0.5, 0.25, 0.176], ["In", 0.75, 0.0, 0.176], ["In", 0.5, 0.75, 0.176], ["In", 0.75, 0.5, 0.176], ["P", 0.125, 0.125, 0.132], ["P", 0.375, 0.375, 0.132], ["P", 0.125, 0.625, 0.132], ["P", 0.375, 0.875, 0.132], ["P", 0.625, 0.125, 0.132], ["P", 0.875, 0.375, 0.132], ["P", 0.625, 0.625, 0.132], ["P", 0.875, 0.875, 0.132], ["In", 0.0069, 0.9929, 0.0851], ["In", 0.2462, 0.2526, 0.0883], ["In", 0.007, 0.4914, 0.0874], ["In", 0.2586, 0.745, 0.0884], ["In", 0.5067, 0.9911, 0.0868], ["In", 0.7537, 0.2484, 0.0888], ["In", 0.5022, 0.4992, 0.0885], ["In", 0.7598, 0.7444, 0.0884], ["P", 0.1285, 0.3668, 0.0376], ["P", 0.3735, 0.1253, 0.0462], ["P", 0.154, 0.8777, 0.044], ["P", 0.3854, 0.6227, 0.0415], ["P", 0.6378, 0.3844, 0.0454], ["P", 0.8761, 0.1269, 0.0439], ["P", 0.6475, 0.8727, 0.0413], ["P", 0.8911, 0.6243, 0.0443], ["In", 0.0167, 0.2156, 0.9943], ["In", 0.2551, 0.0301, 0.9928], ["In", 0.0482, 0.7317, 0.004], ["In", 0.2527, 0.5035, 0.9961], ["In", 0.5137, 0.2411, 0.0096], ["In", 0.7484, 0.0254, 0.9941], ["In", 0.5447, 0.7225, 0.0006], ["In", 0.7873, 0.4862, 0.9978], ["Al", 0.0723, 0.5058, 0.7738], ["N", 0.3427, 0.3978, 0.8517], ["Al", 0.1959, 0.6435, 0.7049], ["Al", 0.3007, 0.5469, 0.8284], ["O", 0.2003, 0.9115, 0.7732], ["N", 0.2765, 0.3162, 0.7218], ["N", 0.0911, 0.2833, 0.844], ["Al", 0.9951, 0.4097, 0.8533], ["Al", 0.1719, 0.9488, 0.8256], ["Al", 0.2509, 0.5516, 0.5037], ["Al", 0.6499, 0.4999, 0.641], ["Al", 0.1987, 0.7601, 0.786], ["Al", 0.6314, 0.4598, 0.5427], ["N", 0.1827, 0.4978, 0.55], ["N", 0.6397, 0.1205, 0.4636], ["N", 0.2237, 0.4616, 0.7891], ["O", 0.1148, 0.2938, 0.5922], ["O", 0.257, 0.9274, 0.4954], ["O", 0.5077, 0.859, 0.958], ["N", 0.8503, 0.0062, 0.939], ["N", 0.2661, 0.6533, 0.6125], ["Al", 0.6352, 0.9769, 0.4935], ["Al", 0.6895, 0.7349, 0.5348], ["N", 0.5185, 0.942, 0.7076], ["Al", 0.8455, 0.6497, 0.9108], ["O", 0.1224, 0.004, 0.5608], ["N", 0.3969, 0.0069, 0.5669], ["N", 0.4633, 0.1698, 0.8671], ["O", 0.4915, 0.941, 0.4822], ["N", 0.5166, 0.2233, 0.6152], ["N", 0.0838, 0.4323, 0.9034], ["N", 0.913, 0.1031, 0.5382], ["O", 0.8827, 0.2259, 0.7992], ["O", 0.4911, 0.4948, 0.7614], ["N", 0.1433, 0.6221, 0.9645], ["Al", 0.8437, 0.5872, 0.8245], ["O", 0.7327, 0.4991, 0.8027], ["Al", 0.7686, 0.9126, 0.9049], ["N", 0.974, 0.1114, 0.6341], ["Al", 0.2856, 0.7863, 0.6385], ["N", 0.3672, 0.6638, 0.5004], ["Al", 0.7045, 0.7295, 0.773], ["O", 0.5187, 0.7523, 0.8746], ["O", 0.9134, 0.1289, 0.865], ["Al", 0.0037, 0.1684, 0.825], ["Al", 0.4706, 0.788, 0.8254], ["O", 0.5202, 0.3395, 0.9542], ["Al", 0.7917, 0.9, 0.6327], ["O", 0.2805, 0.1458, 0.6145], ["Al", 0.0708, 0.9996, 0.7563], ["N", 0.3481, 0.694, 0.8012], ["Al", 0.6443, 0.2543, 0.941], ["Al", 0.1386, 0.6121, 0.5844], ["Al", 0.0453, 0.9639, 0.6495], ["Al", 0.4813, 0.3303, 0.8586], ["Al", 0.2569, 0.2918, 0.6049], ["Al", 0.3276, 0.4394, 0.748], ["N", 0.1143, 0.7977, 0.8348], ["Al", 0.4634, 0.0797, 0.7215], ["O", 0.8132, 0.7281, 0.5627], ["N", 0.9902, 0.394, 0.7483], ["Al", 0.2574, 0.181, 0.745], ["N", 0.949, 0.9048, 0.7648], ["N", 0.6097, 0.5992, 0.5169], ["Al", 0.0322, 0.6895, 0.5026], ["Al", 0.4116, 0.1579, 0.5851], ["Al", 0.5522, 0.9527, 0.5766], ["N", 0.9986, 0.5396, 0.8229], ["O", 0.6948, 0.6144, 0.7349], ["N", 0.5611, 0.7858, 0.5678], ["Al", 0.6101, 0.9981, 0.7899], ["Al", 0.8209, 0.3686, 0.5807], ["Al", 0.0337, 0.5586, 0.9316], ["O", 0.1006, 0.5322, 0.6771], ["N", 0.9902, 0.6819, 0.8949], ["O", 0.1096, 0.1503, 0.745], ["Al", 0.4588, 0.3086, 0.6561], ["O", 0.9364, 0.5635, 0.4921], ["N", 0.7945, 0.9814, 0.6843], ["Al", 0.0858, 0.643, 0.8529], ["N", 0.3345, 0.5023, 0.9376], ["N", 0.7465, 0.5932, 0.8712], ["Al", 0.8273, 0.9059, 0.73], ["N", 0.6255, 0.0646, 0.54], ["Al", 0.0913, 0.2743, 0.9034], ["Al", 0.613, 0.1065, 0.8711], ["N", 0.9039, 0.2972, 0.4721], ["N", 0.5692, 0.4169, 0.6797], ["O", 0.6927, 0.452, 0.5942], ["Al", 0.6529, 0.1608, 0.6207], ["O", 0.0821, 0.9645, 0.7017], ["N", 0.3538, 0.0239, 0.936], ["Al", 0.9426, 0.743, 0.586], ["Al", 0.4693, 0.5529, 0.6885], ["O", 0.7976, 0.5559, 0.6613], ["Al", 0.1143, 0.9547, 0.5087], ["Al", 0.0038, 0.9597, 0.9523], ["N", 0.8486, 0.7159, 0.7954], ["Al", 0.8614, 0.1433, 0.9141], ["O", 0.7444, 0.7686, 0.9182], ["N", 0.5177, 0.5943, 0.6364], ["O", 0.0615, 0.7141, 0.5538], ["O", 0.8647, 0.7571, 0.7132], ["Al", 0.0995, 0.3706, 0.5468], ["O", 0.5627, 0.4371, 0.8869], ["Al", 0.2577, 0.9251, 0.9048], ["Al", 0.8613, 0.3039, 0.7545], ["Al", 0.6357, 0.2853, 0.7003], ["Al", 0.3754, 0.5386, 0.6118], ["O", 0.3404, 0.279, 0.561], ["N", 0.6855, 0.1119, 0.8216], ["N", 0.3434, 0.4266, 0.4855], ["N", 0.959, 0.2524, 0.9345], ["N", 0.0939, 0.068, 0.9745], ["Al", 0.7566, 0.6778, 0.6891], ["Al", 0.4613, 0.6441, 0.7658], ["Al", 0.4026, 0.0845, 0.82], ["O", 0.9572, 0.8278, 0.967], ["O", 0.7593, 0.4001, 0.5289], ["O", 0.9517, 0.3872, 0.5507], ["N", 0.3162, 0.5399, 0.7058], ["O", 0.3108, 0.7813, 0.9184], ["Al", 0.0519, 0.2742, 0.7204], ["O", 0.9099, 0.2101, 0.7135], ["O", 0.4383, 0.8169, 0.642], ["N", 0.146, 0.6293, 0.4711], ["Al", 0.0189, 0.2649, 0.631], ["Al", 0.8523, 0.1258, 0.675], ["O", 0.7071, 0.8433, 0.4958], ["N", 0.545, 0.6318, 0.9411], ["Al", 0.9924, 0.187, 0.4977], ["Al", 0.5154, 0.0036, 0.9433], ["N", 0.2833, 0.0097, 0.8573], ["O", 0.546, 0.3327, 0.5245], ["Al", 0.5514, 0.1861, 0.5053], ["O", 0.4046, 0.1502, 0.4971], ["Al", 0.6169, 0.224, 0.7886], ["Al", 0.4355, 0.8151, 0.6964], ["O", 0.3102, 0.0602, 0.7169], ["N", 0.883, 0.5275, 0.9449], ["N", 0.2231, 0.5924, 0.8723], ["Al", 0.6955, 0.4447, 0.8538], ["Al", 0.3292, 0.1334, 0.8956], ["O", 0.0997, 0.919, 0.9085], ["O", 0.4428, 0.5119, 0.5632], ["O", 0.2397, 0.2503, 0.9091], ["Al", 0.2489, 0.4331, 0.8963], ["O", 0.7516, 0.3477, 0.9583], ["Al", 0.4584, 0.7611, 0.9232], ["Al", 0.8862, 0.4229, 0.5041], ["O", 0.0275, 0.8406, 0.4921], ["O", 0.5985, 0.3356, 0.8246], ["Al", 0.5595, 0.7413, 0.6227], ["N", 0.5064, 0.1169, 0.7735], ["Al", 0.4907, 0.4788, 0.9332], ["N", 0.6872, 0.7862, 0.6551], ["Al", 0.9624, 0.7439, 0.7558], ["Al", 0.2303, 0.9423, 0.6937], ["Al", 0.0127, 0.8297, 0.8776], ["N", 0.9398, 0.8906, 0.6116], ["O", 0.7574, 0.2261, 0.5871], ["N", 0.1033, 0.6661, 0.7526], ["Al", 0.7681, 0.126, 0.5489], ["N", 0.7161, 0.1969, 0.8973], ["O", 0.1042, 0.3048, 0.6716], ["Al", 0.6353, 0.9387, 0.6735], ["N", 0.6552, 0.9956, 0.6195], ["O", 0.9168, 0.3802, 0.6276], ["O", 0.6227, 0.9764, 0.9004], ["N", 0.7176, 0.8916, 0.7724], ["Al", 0.7963, 0.2152, 0.8459], ["O", 0.504, 0.208, 0.6966], ["N", 0.2758, 0.79, 0.697], ["Al", 0.4772, 0.663, 0.5386], ["O", 0.2944, 0.1907, 0.7978], ["O", 0.4905, 0.6873, 0.7165], ["O", 0.5696, 0.7095, 0.7954], ["N", 0.2011, 0.9253, 0.6363], ["Al", 0.6515, 0.4739, 0.7591], ["N", 0.84, 0.3718, 0.8661], ["O", 0.1216, 0.271, 0.507], ["Al", 0.2322, 0.3205, 0.8196], ["Al", 0.8516, 0.8723, 0.8078], ["Al", 0.4049, 0.3866, 0.534], ["Al", 0.2482, 0.0098, 0.5937], ["Al", 0.6382, 0.6754, 0.896], ["Al", 0.3797, 0.0023, 0.5104], ["Al", 0.2513, 0.6403, 0.9233], ["N", 0.3278, 0.3949, 0.6373], ["Al", 0.9556, 0.5181, 0.65], ["O", 0.8705, 0.8872, 0.8619], ["Al", 0.863, 0.3786, 0.9228], ["O", 0.0623, 0.0647, 0.4765], ["O", 0.4891, 0.9354, 0.8173], ["O", 0.9967, 0.6203, 0.614], ["N", 0.5987, 0.1191, 0.9704], ["O", 0.7234, 0.2061, 0.6662], ["Al", 0.978, 0.0346, 0.581], ["O", 0.0679, 0.0443, 0.8103], ["N", 0.698, 0.3186, 0.7493], ["Al", 0.2218, 0.4144, 0.6805]]}, "structure_after_r2scan": {"lattice_angstrom": [[11.81, 0.0, 0.0], [0.0, 11.81, 0.0], [0.0, 0.0, 33.545]], "sites_fractional": [["In", 0.9985, 0.9771, 0.4299], ["In", 0.2431, 0.2852, 0.4624], ["In", 0.0196, 0.5309, 0.4361], ["In", 0.2562, 0.7632, 0.4566], ["In", 0.4994, 0.0425, 0.4258], ["In", 0.7503, 0.243, 0.4393], ["In", 0.4603, 0.5503, 0.4625], ["In", 0.742, 0.7735, 0.437], ["P", 0.1254, 0.3744, 0.4009], ["P", 0.3466, 0.1562, 0.3975], ["P", 0.1453, 0.8649, 0.3962], ["P", 0.3719, 0.639, 0.4002], ["P", 0.617, 0.3868, 0.4047], ["P", 0.8709, 0.1136, 0.3938], ["P", 0.6144, 0.8851, 0.392], ["P", 0.8679, 0.64, 0.3965], ["In", 0.0023, 0.2501, 0.3542], ["In", 0.2529, 0.0063, 0.3524], ["In", 0.0059, 0.7554, 0.3514], ["In", 0.2547, 0.5012, 0.3559], ["In", 0.503, 0.2625, 0.3553], ["In", 0.7495, 0.9987, 0.3486], ["In", 0.4943, 0.7435, 0.3514], ["In", 0.7407, 0.4944, 0.3548], ["P", 0.125, 0.125, 0.3081], ["P", 0.375, 0.375, 0.3081], ["P", 0.125, 0.625, 0.3081], ["P", 0.375, 0.875, 0.3081], ["P", 0.625, 0.125, 0.3081], ["P", 0.875, 0.375, 0.3081], ["P", 0.625, 0.625, 0.3081], ["P", 0.875, 0.875, 0.3081], ["In", 0.0, 0.0, 0.264], ["In", 0.25, 0.25, 0.264], ["In", 0.0, 0.5, 0.264], ["In", 0.25, 0.75, 0.264], ["In", 0.5, 0.0, 0.264], ["In", 0.75, 0.25, 0.264], ["In", 0.5, 0.5, 0.264], ["In", 0.75, 0.75, 0.264], ["P", 0.125, 0.375, 0.22], ["P", 0.375, 0.125, 0.22], ["P", 0.125, 0.875, 0.22], ["P", 0.375, 0.625, 0.22], ["P", 0.625, 0.375, 0.22], ["P", 0.875, 0.125, 0.22], ["P", 0.625, 0.875, 0.22], ["P", 0.875, 0.625, 0.22], ["In", 0.0, 0.25, 0.176], ["In", 0.25, 0.0, 0.176], ["In", 0.0, 0.75, 0.176], ["In", 0.25, 0.5, 0.176], ["In", 0.5, 0.25, 0.176], ["In", 0.75, 0.0, 0.176], ["In", 0.5, 0.75, 0.176], ["In", 0.75, 0.5, 0.176], ["P", 0.125, 0.125, 0.132], ["P", 0.375, 0.375, 0.132], ["P", 0.125, 0.625, 0.132], ["P", 0.375, 0.875, 0.132], ["P", 0.625, 0.125, 0.132], ["P", 0.875, 0.375, 0.132], ["P", 0.625, 0.625, 0.132], ["P", 0.875, 0.875, 0.132], ["In", 0.004, 0.9942, 0.0846], ["In", 0.2437, 0.2538, 0.088], ["In", 0.0056, 0.4912, 0.0871], ["In", 0.257, 0.7456, 0.0881], ["In", 0.5046, 0.9911, 0.0865], ["In", 0.751, 0.2504, 0.0888], ["In", 0.4983, 0.5014, 0.0886], ["In", 0.7582, 0.7451, 0.088], ["P", 0.1199, 0.3625, 0.0369], ["P", 0.3629, 0.119, 0.0463], ["P", 0.1474, 0.8749, 0.0435], ["P", 0.3758, 0.6184, 0.0407], ["P", 0.6284, 0.3813, 0.0456], ["P", 0.8655, 0.123, 0.0435], ["P", 0.64, 0.869, 0.0405], ["P", 0.8827, 0.618, 0.0444], ["In", 0.0013, 0.2137, 0.9933], ["In", 0.2389, 0.0269, 0.9928], ["In", 0.034, 0.7293, 0.0046], ["In", 0.2372, 0.5026, 0.9953], ["In", 0.5005, 0.2391, 0.0106], ["In", 0.7333, 0.0225, 0.9938], ["In", 0.5317, 0.7212, 0.0001], ["In", 0.7713, 0.4827, 0.9981], ["Al", 0.0473, 0.504, 0.7735], ["N", 0.319, 0.3961, 0.8508], ["Al", 0.1713, 0.642, 0.7044], ["Al", 0.2771, 0.5448, 0.8277], ["O", 0.1756, 0.9085, 0.7729], ["N", 0.2481, 0.315, 0.7217], ["N", 0.0676, 0.2812, 0.8432], ["Al", 0.9713, 0.4071, 0.8528], ["Al", 0.1481, 0.9464, 0.8253], ["Al", 0.2321, 0.5568, 0.5042], ["Al", 0.6264, 0.4992, 0.6398], ["Al", 0.1738, 0.7575, 0.7857], ["Al", 0.6125, 0.4607, 0.5413], ["N", 0.1605, 0.5039, 0.5495], ["N", 0.6261, 0.1217, 0.464], ["N", 0.1988, 0.4602, 0.7888], ["O", 0.0925, 0.2966, 0.5919], ["O", 0.2386, 0.9283, 0.4953], ["O", 0.4881, 0.8569, 0.9587], ["N", 0.8315, 0.0021, 0.9383], ["N", 0.2439, 0.6556, 0.6115], ["Al", 0.6197, 0.9777, 0.493], ["Al", 0.6686, 0.7352, 0.5346], ["N", 0.4943, 0.9415, 0.7069], ["Al", 0.8232, 0.6456, 0.9103], ["O", 0.1021, 0.0032, 0.5607], ["N", 0.3769, 0.0059, 0.5668], ["N", 0.4403, 0.1675, 0.8665], ["O", 0.4758, 0.9415, 0.4815], ["N", 0.4953, 0.2241, 0.6131], ["N", 0.0617, 0.43, 0.9027], ["N", 0.8955, 0.104, 0.537], ["O", 0.8584, 0.2229, 0.7986], ["O", 0.4662, 0.4927, 0.7605], ["N", 0.1236, 0.6189, 0.964], ["Al", 0.8197, 0.5852, 0.8239], ["O", 0.7078, 0.4979, 0.8025], ["Al", 0.7467, 0.9092, 0.9048], ["N", 0.9512, 0.1122, 0.6333], ["Al", 0.2631, 0.787, 0.6381], ["N", 0.3479, 0.6688, 0.5016], ["Al", 0.6796, 0.7271, 0.7726], ["O", 0.4961, 0.7492, 0.8744], ["O", 0.8903, 0.1265, 0.8643], ["Al", 0.9799, 0.1665, 0.8242], ["Al", 0.4462, 0.7848, 0.8253], ["O", 0.5028, 0.3386, 0.9551], ["Al", 0.7695, 0.9009, 0.6329], ["O", 0.2588, 0.1466, 0.6131], ["Al", 0.0457, 0.9974, 0.7561], ["N", 0.3236, 0.6917, 0.8008], ["Al", 0.6255, 0.2506, 0.9414], ["Al", 0.1163, 0.6182, 0.5832], ["Al", 0.023, 0.9651, 0.6492], ["Al", 0.4575, 0.3283, 0.858], ["Al", 0.2348, 0.2924, 0.604], ["Al", 0.3015, 0.4378, 0.7474], ["N", 0.0903, 0.7947, 0.8344], ["Al", 0.4393, 0.0788, 0.721], ["O", 0.7936, 0.7298, 0.5608], ["N", 0.9653, 0.3925, 0.7484], ["Al", 0.232, 0.179, 0.7446], ["N", 0.9241, 0.9027, 0.7645], ["N", 0.5891, 0.6012, 0.5156], ["Al", 0.0122, 0.6967, 0.5006], ["Al", 0.3894, 0.1591, 0.5834], ["Al", 0.5328, 0.9538, 0.5766], ["N", 0.9744, 0.538, 0.8229], ["O", 0.6703, 0.6123, 0.7342], ["N", 0.5421, 0.7859, 0.5674], ["Al", 0.5852, 0.9958, 0.7898], ["Al", 0.8, 0.3714, 0.5796], ["Al", 0.0126, 0.5559, 0.9316], ["O", 0.0757, 0.5339, 0.676], ["N", 0.9682, 0.6799, 0.8953], ["O", 0.0844, 0.1484, 0.7446], ["Al", 0.4371, 0.3075, 0.6545], ["O", 0.9168, 0.5692, 0.4908], ["N", 0.7716, 0.9815, 0.6843], ["Al", 0.0623, 0.6402, 0.853], ["N", 0.3144, 0.5008, 0.9363], ["N", 0.7243, 0.59, 0.8709], ["Al", 0.8028, 0.9044, 0.7298], ["N", 0.6093, 0.0627, 0.5397], ["Al", 0.07, 0.2718, 0.9022], ["Al", 0.5903, 0.104, 0.8708], ["N", 0.8912, 0.3021, 0.4715], ["N", 0.5462, 0.4154, 0.6783], ["O", 0.6714, 0.4542, 0.5927], ["Al", 0.6316, 0.1619, 0.6196], ["O", 0.0581, 0.9629, 0.7013], ["N", 0.3346, 0.0207, 0.9356], ["Al", 0.9211, 0.7466, 0.5849], ["Al", 0.4456, 0.5512, 0.6878], ["O", 0.7747, 0.5569, 0.66], ["Al", 0.0962, 0.9572, 0.5087], ["Al", 0.9855, 0.9573, 0.9527], ["N", 0.8238, 0.7138, 0.7949], ["Al", 0.8404, 0.1394, 0.9135], ["O", 0.7232, 0.765, 0.9181], ["N", 0.4951, 0.5939, 0.6357], ["O", 0.0405, 0.7234, 0.552], ["O", 0.8409, 0.7558, 0.7127], ["Al", 0.0789, 0.3763, 0.547], ["O", 0.5398, 0.4345, 0.8865], ["Al", 0.236, 0.9223, 0.9049], ["Al", 0.8375, 0.302, 0.7541], ["Al", 0.6124, 0.2844, 0.6995], ["Al", 0.3517, 0.5398, 0.6111], ["O", 0.3184, 0.2818, 0.5602], ["N", 0.6615, 0.1099, 0.8212], ["N", 0.3259, 0.4324, 0.4856], ["N", 0.9392, 0.2485, 0.9336], ["N", 0.0776, 0.0649, 0.9743], ["Al", 0.7328, 0.6771, 0.6886], ["Al", 0.4367, 0.6421, 0.7652], ["Al", 0.3782, 0.0823, 0.8197], ["O", 0.9377, 0.8308, 0.9714], ["O", 0.7402, 0.4024, 0.5271], ["O", 0.9312, 0.3931, 0.5503], ["N", 0.2915, 0.5378, 0.7051], ["O", 0.2903, 0.7793, 0.9188], ["Al", 0.0293, 0.2746, 0.7202], ["O", 0.8865, 0.2095, 0.7129], ["O", 0.4156, 0.8161, 0.6415], ["N", 0.1293, 0.6356, 0.4709], ["Al", 0.9956, 0.2665, 0.6304], ["Al", 0.8294, 0.1256, 0.6745], ["O", 0.6913, 0.8408, 0.4934], ["N", 0.5248, 0.6299, 0.9411], ["Al", 0.9771, 0.1929, 0.4982], ["Al", 0.4964, 0.0011, 0.9437], ["N", 0.2595, 0.0071, 0.8574], ["O", 0.5272, 0.3343, 0.5236], ["Al", 0.5353, 0.1868, 0.5053], ["O", 0.3899, 0.1496, 0.4977], ["Al", 0.5927, 0.2218, 0.7883], ["Al", 0.4121, 0.8142, 0.6959], ["O", 0.2859, 0.0586, 0.7167], ["N", 0.8616, 0.5238, 0.9443], ["N", 0.2006, 0.5904, 0.8718], ["Al", 0.6725, 0.4422, 0.8536], ["Al", 0.3074, 0.1304, 0.8955], ["O", 0.078, 0.9134, 0.9088], ["O", 0.4219, 0.5143, 0.5626], ["O", 0.2175, 0.2471, 0.9087], ["Al", 0.2265, 0.4324, 0.8955], ["O", 0.7344, 0.3408, 0.9588], ["Al", 0.4381, 0.7594, 0.9236], ["Al", 0.8682, 0.4275, 0.5031], ["O", 0.0049, 0.8488, 0.4872], ["O", 0.5737, 0.3339, 0.8238], ["Al", 0.5373, 0.7414, 0.6226], ["N", 0.482, 0.1148, 0.7731], ["Al", 0.4708, 0.4765, 0.9331], ["N", 0.6642, 0.787, 0.6549], ["Al", 0.9378, 0.7421, 0.7555], ["Al", 0.2064, 0.9403, 0.6938], ["Al", 0.9898, 0.8269, 0.8771], ["N", 0.9173, 0.8922, 0.6111], ["O", 0.7371, 0.228, 0.5857], ["N", 0.0787, 0.6644, 0.7522], ["Al", 0.7508, 0.1269, 0.548], ["N", 0.6942, 0.1934, 0.897], ["O", 0.0795, 0.306, 0.6711], ["Al", 0.612, 0.9395, 0.6732], ["N", 0.6339, 0.9969, 0.6195], ["O", 0.8941, 0.3825, 0.6266], ["O", 0.6012, 0.9736, 0.9002], ["N", 0.6925, 0.8895, 0.7723], ["Al", 0.7729, 0.2124, 0.8455], ["O", 0.4806, 0.2065, 0.6954], ["N", 0.252, 0.7881, 0.6962], ["Al", 0.4569, 0.664, 0.5395], ["O", 0.27, 0.1886, 0.7973], ["O", 0.4647, 0.6855, 0.7159], ["O", 0.545, 0.7066, 0.795], ["N", 0.1789, 0.9263, 0.6364], ["Al", 0.627, 0.4716, 0.7589], ["N", 0.8165, 0.3683, 0.8658], ["O", 0.1044, 0.2784, 0.5074], ["Al", 0.2082, 0.3187, 0.8189], ["Al", 0.8266, 0.8699, 0.8073], ["Al", 0.3861, 0.388, 0.5336], ["Al", 0.2281, 0.0093, 0.5936], ["Al", 0.6161, 0.672, 0.8959], ["Al", 0.3626, 0.0018, 0.5101], ["Al", 0.2302, 0.6384, 0.9226], ["N", 0.306, 0.3952, 0.6365], ["Al", 0.9335, 0.5208, 0.6484], ["O", 0.847, 0.8838, 0.8614], ["Al", 0.8417, 0.3743, 0.9225], ["O", 0.0556, 0.0744, 0.4773], ["O", 0.4647, 0.9321, 0.8171], ["O", 0.9746, 0.6228, 0.6119], ["N", 0.5809, 0.116, 0.9707], ["O", 0.701, 0.2064, 0.6652], ["Al", 0.9576, 0.0359, 0.5807], ["O", 0.0444, 0.042, 0.81], ["N", 0.6735, 0.3165, 0.7488], ["Al", 0.1984, 0.4135, 0.6798]]}, "definitions": "The barrier for holes is the channel's valence edge less the insulator's, and that for electrons is the insulator's conduction edge less the channel's. By our own rule, the glass's valence edge passes over one filled level for every 20 anions, which in oxides usually puts it 0.2 to 0.7 eV under the highest, and with nitrogen can put it further. Its conduction edge passes over up to as many empty levels that are spread over fewer than ten atoms.", "run_times": ["r²SCAN and HSE06 on the channel's crystal in our DFT code (8 atoms): 28 s on 16 vCPUs (AMD EPYC).", "melt, quench and vibrations of the glass with PET-MAD, 6 runs (132 atoms): 2,852 to 2,933 s each on 4 vCPUs (AMD EPYC).", "r²SCAN relaxation of the glass in our DFT code, 6 runs (132 atoms): 133 to 817 s each on 16 vCPUs (AMD EPYC, Intel Xeon).", "levels of the glass in our DFT code, once with HSE06 and twice with dielectric-dependent PBE0, 6 runs (132 atoms): 118 to 254 s each on 16 vCPUs (AMD EPYC, Intel Xeon).", "melt and quench of the insulator on the channel with PET-MAD, 10 runs (289 atoms): 719 to 1,410 s each on 16 vCPUs (AMD EPYC, Intel Xeon).", "r²SCAN relaxation of the stack in our DFT code, 10 runs (289 atoms): 166 to 870 s each on 16 vCPUs (AMD EPYC, Intel Xeon)."]}